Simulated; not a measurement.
{"material": "amorphous SiO₂/largely crystalline HfO₂ with an oxide layer of 50% La and 50% Lu", "family": "dipole layers between amorphous silica and largely crystalline hafnia", "design": {"dopant": "La", "codopant": "Lu", "share": 50}, "added_cations_1e14_per_cm2": {"La": 3.63, "Lu": 3.63}, "method": "Learned potentials made this structure. NEP89 quenched the two films, and PET-MAD relaxed them, and then, with every mass set to 25 u, melted the middle of the stack at 5000 K, held it at 3200 K for 4.5 ps, cooled it to 1400 K in 9 ps and then to 100 K, and relaxed it. r²SCAN at 500 eV (PAW, Γ point, dipole correction) then relaxed it for up to 12 steps, towards 0.12 eV/Å. Atoms tagged 0 stayed where the potentials put them, and those tagged 2 moved as one body. The undoped stacks' and crystalline oxides' values were calculated beforehand in the DFT code, with the same PAW files. A threshold shift is the vacuum step of a blank, which is the same stack with a layer of HfO₂, less this stack's.", "check_against_measurements": "This method missed its check: for six elements, differences between mean shifts were 0.32 V off, where 0.25 was allowed and predicting no change gives 0.44. That supports a large change's direction, and not its size. The other quantities are unchecked. No measured shift was compared for Lu.", "limits": "There is no silicon channel, gate metal or fixed charge, and the layer was put at the interface by hand. The potentials have no explicit long-range electrostatics. PET-MAD's energies favour large dipoles more than r²SCAN's do, so it probably exaggerates differences between layers. The slab's free faces can set its gap. The melt's height is fixed by an assumed volume for each oxide, which the added thickness mostly repeats.", "note": "This is one small glass. Its step scatters from glass to glass by 0.6 to 1.2 V, depending on the layer, so only the mean of many is a prediction. A state's shares are as the DFT code divides it among the atoms, and another division would give other shares.", "zero_of_the_shifts": "The blank only adds HfO₂ to HfO₂, which should shift nothing, yet its vacuum step lies 0.26 ± 0.05 V from that of the stack with no layer, for an unknown cause. So the zero of these shifts is unsure by about that much, and those from the blank were mostly more negative than the measured ones.", "threshold_shift_of_all_cells_V": {"mean": -0.413, "standard_error": 0.068, "cells": 128, "mean_from_the_stack_with_no_layer": -0.148}, "r2SCAN": {"vacuum_step_hafnia_less_silica_eV": -1.052, "slab_gap_eV": 4.259, "highest_filled_state_shares": {"O": 0.92, "Si": 0.01, "Hf": 0.03, "Lu": 0.01, "La": 0.03}, "lowest_empty_state_shares": {"O": 0.4, "Si": 0.0, "Hf": 0.6, "Lu": 0.0, "La": 0.0}, "threshold_shift_V": -0.533, "largest_force_left_eV_per_angstrom": 0.59, "dopants": {"La": {"effective_coordination_number": 5.71, "oxygen_bond_angstrom": 2.406, "share_of_its_oxygens_on_Si": 0.68, "share_of_its_oxygens_on_Hf": 0.36}, "Lu": {"effective_coordination_number": 5.36, "oxygen_bond_angstrom": 2.206, "share_of_its_oxygens_on_Si": 0.67, "share_of_its_oxygens_on_Hf": 0.38}}, "Si_O_Si_bridges": 39, "oxygens_on_one_Si": 18, "O_O_bonds": 0}, "structure_from_the_learned_potentials": {"cell_angstrom": [10.5, 10.5, 29.0], "elements": "O O Si O O O O Si O O O Si O O O Si O Si Si O O O O O O O Si O Si Si O O O Si O O Si O Si O Si O O O O Si O O Si O Si O O O O Si O O Si O O Si Si O O Si Si O Si Si O O O Hf O Hf O Hf Hf Hf Hf Hf O O O O O Hf O O O O O O O Hf O Hf O Hf O Hf O O Hf O Hf O Hf O O O Hf O O O O Hf O O O O O Hf O Hf Hf O O O Hf O Hf O O O O Hf O Hf O O O O Lu O La O O O O Lu La Lu O O O O O La La O O Lu", "tags": "01110110011110011111010011011001010100000110011000001100011110110000110111122212122222121112121122212221112212111122212212121121121111112222212111111111111111111111", "positions_angstrom": [[8.967, 6.445, 8.171], [10.498, 2.638, 11.84], [8.75, 4.88, 16.451], [4.661, 6.893, 9.738], [9.405, 0.626, 8.057], [7.658, 6.222, 12.596], [9.273, 4.611, 10.275], [9.169, 3.607, 6.302], [5.308, 5.463, 5.343], [4.203, 1.249, 15.197], [10.38, 0.608, 13.448], [7.214, 7.516, 11.768], [3.197, 8.448, 11.867], [7.286, 8.563, 7.934], [1.901, 3.538, 7.584], [0.876, 8.423, 14.892], [9.719, 0.521, 10.763], [2.087, 4.324, 8.95], [8.853, 0.024, 9.491], [2.724, 9.596, 9.672], [4.008, 9.13, 7.423], [3.705, 4.643, 9.074], [6.119, 5.39, 7.776], [0.86, 5.498, 8.844], [7.199, 0.272, 9.79], [7.955, 3.355, 12.352], [3.455, 10.267, 8.419], [10.233, 4.943, 12.666], [3.045, 9.962, 11.212], [6.698, 5.622, 6.224], [3.082, 10.198, 5.261], [5.968, 2.11, 11.191], [2.336, 0.606, 7.595], [0.245, 1.0, 11.943], [7.866, 4.524, 5.877], [9.251, 7.36, 18.121], [9.377, 0.523, 6.43], [7.292, 7.122, 5.868], [1.704, 3.716, 5.981], [3.676, 7.601, 5.128], [1.979, 0.696, 6.0], [1.841, 0.48, 11.699], [5.57, 7.632, 12.048], [3.804, 6.419, 7.308], [4.608, 0.813, 8.942], [4.3, 2.821, 14.791], [5.442, 3.218, 13.652], [8.884, 2.026, 5.977], [8.414, 7.812, 8.845], [9.402, 3.874, 7.887], [4.685, 5.792, 8.499], [0.396, 0.261, 5.852], [1.844, 3.448, 10.24], [3.46, 5.982, 12.029], [2.661, 4.949, 5.418], [9.754, 5.168, 8.792], [0.123, 4.007, 5.619], [2.019, 9.445, 14.341], [6.605, 2.443, 12.697], [7.841, 6.119, 15.843], [7.587, 7.331, 10.181], [7.172, 8.71, 6.3], [9.382, 3.89, 11.744], [4.606, 10.492, 11.302], [8.358, 9.813, 5.931], [4.127, 9.036, 5.807], [3.829, 6.07, 5.725], [2.122, 2.226, 5.424], [4.216, 7.175, 11.292], [5.657, 0.784, 10.272], [5.762, 9.239, 5.634], [9.392, 8.974, 9.333], [10.022, 8.16, 14.064], [7.444, 3.149, 18.547], [1.692, 7.008, 14.823], [3.97, 9.426, 22.338], [0.468, 5.544, 23.817], [2.217, 1.589, 23.441], [3.909, 8.408, 18.274], [7.465, 4.182, 22.348], [5.724, 5.951, 19.753], [2.218, 6.841, 23.446], [9.208, 5.592, 21.866], [7.47, 7.989, 23.872], [9.206, 0.341, 21.854], [0.468, 7.987, 23.868], [4.063, 1.746, 20.02], [0.467, 4.178, 22.343], [7.415, 1.716, 20.025], [0.485, 7.019, 19.931], [5.76, 1.861, 18.042], [5.72, 8.311, 22.057], [6.981, 1.167, 13.579], [2.217, 5.591, 21.862], [0.442, 4.476, 20.108], [0.461, 8.527, 18.409], [7.465, 2.736, 23.87], [7.467, 9.428, 22.338], [9.214, 3.065, 22.054], [9.229, 5.968, 19.728], [9.217, 8.311, 22.054], [0.466, 9.426, 22.339], [7.462, 0.294, 23.812], [0.803, 2.803, 16.474], [7.587, 8.591, 18.254], [0.573, 1.683, 19.914], [9.213, 1.591, 23.44], [5.716, 3.065, 22.056], [2.311, 0.546, 19.763], [5.719, 5.593, 21.864], [5.713, 4.499, 18.325], [2.256, 9.805, 18.15], [0.553, 3.087, 18.442], [0.472, 9.053, 16.336], [3.969, 0.292, 23.811], [2.219, 3.062, 22.051], [0.468, 2.735, 23.863], [9.235, 0.649, 19.776], [5.715, 0.342, 21.852], [3.968, 7.986, 23.868], [7.55, 4.467, 20.142], [2.218, 8.312, 22.054], [3.964, 6.989, 19.844], [5.719, 6.84, 23.45], [4.172, 8.989, 16.203], [4.041, 3.166, 18.54], [5.715, 1.587, 23.441], [7.442, 7.026, 19.822], [3.946, 4.44, 20.184], [0.459, 0.294, 23.81], [5.736, 0.556, 19.802], [2.432, 1.906, 18.159], [2.198, 5.878, 19.72], [5.68, 7.115, 17.903], [2.169, 7.21, 18.028], [0.521, 9.689, 20.164], [7.464, 5.545, 23.828], [9.216, 6.842, 23.45], [3.964, 2.734, 23.87], [3.968, 4.178, 22.344], [2.215, 0.339, 21.858], [10.053, 4.985, 15.522], [3.967, 5.544, 23.82], [3.932, 9.656, 20.158], [5.601, 0.078, 16.368], [9.26, 9.86, 18.274], [2.046, 4.95, 15.879], [9.204, 2.16, 18.331], [7.581, 3.728, 16.511], [2.298, 4.472, 18.206], [2.815, 3.229, 14.232], [5.804, 5.48, 16.344], [8.447, 10.012, 14.15], [9.157, 6.269, 13.965], [7.818, 8.867, 12.376], [4.382, 3.621, 16.248], [7.469, 9.689, 20.117], [5.63, 9.706, 18.302], [7.34, 9.407, 16.324], [2.05, 4.236, 12.244], [1.819, 0.795, 15.909], [9.273, 4.728, 18.039], [4.166, 6.148, 15.284], [3.629, 7.92, 14.354]]}, "structure_after_r2SCAN": {"cell_angstrom": [10.5, 10.5, 29.0], "elements": "O O Si O O O O Si O O O Si O O O Si O Si Si O O O O O O O Si O Si Si O O O Si O O Si O Si O Si O O O O Si O O Si O Si O O O O Si O O Si O O Si Si O O Si Si O Si Si O O O Hf O Hf O Hf Hf Hf Hf Hf O O O O O Hf O O O O O O O Hf O Hf O Hf O Hf O O Hf O Hf O Hf O O O Hf O O O O Hf O O O O O Hf O Hf Hf O O O Hf O Hf O O O O Hf O Hf O O O O Lu O La O O O O Lu La Lu O O O O O La La O O Lu", "tags": "01110110011110011111010011011001010100000110011000001100011110110000110111122212122222121112121122212221112212111122212212121121121111112222212111111111111111111111", "positions_angstrom": [[8.967, 6.445, 8.171], [10.571, 2.678, 11.532], [9.465, 5.179, 15.999], [4.783, 6.922, 9.675], [9.405, 0.626, 8.057], [7.715, 5.903, 12.465], [9.166, 4.637, 10.208], [9.169, 3.607, 6.302], [5.308, 5.463, 5.343], [4.53, 1.462, 15.01], [10.805, 0.946, 13.397], [7.256, 7.271, 11.786], [3.283, 8.332, 11.729], [7.286, 8.563, 7.934], [1.901, 3.538, 7.584], [1.515, 8.707, 14.312], [9.713, 0.414, 10.863], [2.104, 4.332, 8.937], [8.893, -0.005, 9.494], [2.765, 9.512, 9.633], [4.008, 9.13, 7.423], [3.715, 4.656, 9.055], [6.119, 5.39, 7.776], [0.86, 5.498, 8.844], [7.238, 0.18, 9.787], [8.15, 3.105, 12.245], [3.455, 10.267, 8.419], [10.272, 4.958, 12.467], [3.101, 9.879, 11.171], [6.698, 5.622, 6.224], [3.082, 10.198, 5.261], [6.063, 1.963, 11.208], [2.336, 0.606, 7.595], [0.423, 1.099, 11.782], [7.866, 4.524, 5.877], [9.931, 7.571, 17.636], [9.377, 0.523, 6.43], [7.292, 7.122, 5.868], [1.704, 3.716, 5.981], [3.676, 7.601, 5.128], [1.979, 0.696, 6.0], [1.941, 0.521, 11.45], [5.633, 7.548, 12.067], [3.804, 6.419, 7.308], [4.608, 0.813, 8.942], [4.646, 3.008, 14.572], [5.815, 3.318, 13.492], [8.884, 2.026, 5.977], [8.414, 7.812, 8.845], [9.402, 3.874, 7.887], [4.685, 5.792, 8.499], [0.396, 0.261, 5.852], [1.94, 3.423, 10.203], [3.604, 5.826, 11.838], [2.661, 4.949, 5.418], [9.754, 5.168, 8.792], [0.123, 4.007, 5.619], [2.66, 9.769, 13.813], [6.796, 2.308, 12.648], [8.468, 6.431, 15.524], [7.599, 7.357, 10.197], [7.172, 8.71, 6.3], [9.421, 3.878, 11.617], [4.684, 10.363, 11.269], [8.358, 9.813, 5.931], [4.127, 9.036, 5.807], [3.829, 6.07, 5.725], [2.122, 2.226, 5.424], [4.289, 7.09, 11.205], [5.691, 0.702, 10.241], [5.762, 9.239, 5.634], [9.43, 8.951, 9.312], [10.715, 8.395, 13.394], [8.12, 3.346, 18.032], [2.373, 7.334, 14.382], [4.673, 9.627, 21.82], [1.172, 5.746, 23.3], [2.92, 1.791, 22.923], [4.604, 8.639, 17.76], [8.169, 4.383, 21.83], [6.414, 6.149, 19.244], [2.922, 7.043, 22.928], [9.912, 5.794, 21.348], [8.174, 8.191, 23.354], [9.909, 0.543, 21.337], [1.171, 8.189, 23.35], [4.737, 1.935, 19.492], [1.171, 4.38, 21.825], [8.078, 1.921, 19.508], [1.186, 7.253, 19.411], [6.442, 2.076, 17.496], [6.424, 8.513, 21.539], [7.084, 1.055, 13.664], [2.92, 5.792, 21.344], [1.106, 4.708, 19.651], [1.136, 8.742, 17.871], [8.169, 2.938, 23.352], [8.171, 9.629, 21.82], [9.918, 3.267, 21.536], [9.923, 6.197, 19.245], [9.92, 8.513, 21.536], [1.17, 9.628, 21.821], [8.166, 0.496, 23.294], [1.326, 3.19, 16.054], [8.247, 8.774, 17.777], [1.23, 1.882, 19.464], [9.917, 1.793, 22.922], [6.42, 3.267, 21.538], [2.965, 0.741, 19.24], [6.423, 5.795, 21.346], [6.409, 4.692, 17.826], [2.912, 9.998, 17.625], [1.218, 3.325, 18.027], [1.023, 9.291, 15.757], [4.673, 0.493, 23.293], [2.923, 3.264, 21.533], [1.172, 2.936, 23.345], [9.909, 0.851, 19.266], [6.418, 0.544, 21.334], [4.672, 8.188, 23.35], [8.256, 4.665, 19.625], [2.922, 8.514, 21.536], [4.656, 7.208, 19.324], [6.423, 7.042, 22.933], [4.895, 9.195, 15.74], [4.683, 3.375, 18.05], [6.419, 1.789, 22.923], [8.129, 7.232, 19.348], [4.672, 4.657, 19.689], [1.163, 0.496, 23.293], [6.409, 0.762, 19.277], [3.022, 2.146, 17.684], [2.894, 6.132, 19.244], [6.392, 7.324, 17.419], [2.85, 7.392, 17.474], [1.213, 9.884, 19.644], [8.168, 5.746, 23.31], [9.92, 7.044, 22.932], [4.668, 2.936, 23.352], [4.671, 4.38, 21.827], [2.918, 0.541, 21.34], [10.716, 5.484, 15.039], [4.671, 5.746, 23.302], [4.616, 9.858, 19.632], [6.231, 0.366, 15.805], [9.948, 10.071, 17.762], [2.674, 5.395, 15.59], [9.88, 2.366, 17.851], [8.331, 3.982, 15.993], [2.953, 4.692, 17.813], [3.178, 3.395, 14.012], [6.454, 5.66, 15.86], [8.991, 10.05, 13.857], [9.436, 6.626, 13.53], [8.033, 8.409, 12.608], [4.869, 3.89, 15.932], [8.159, 9.889, 19.61], [6.321, 9.927, 17.781], [8.011, 9.616, 15.871], [2.045, 4.28, 12.189], [2.18, 1.129, 15.402], [9.996, 4.964, 17.564], [4.804, 6.404, 14.904], [4.329, 8.178, 13.958]]}, "run_times": ["melt and quench of 2 cells with the learned potential PET-MAD, 64 runs (164 atoms): 2,017 to 5,329 s each on 4 vCPUs (AMD EPYC, Intel Xeon).", "r²SCAN relaxation, 128 runs (164 atoms): 129 to 757 s each on 16 vCPUs (AMD EPYC, Intel Xeon).", "HSE06 single point, 4 runs (164 atoms): 446 to 732 s each on 16 vCPUs (AMD EPYC, Intel Xeon)."]}